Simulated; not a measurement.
{"formula": "MgRu4Sn6", "space_group": "I-42m", "property": "plasma frequency and Fermi velocity", "method": {"name": "r²SCAN", "program": "The DFT code and BoltzTraP2 26.3.1", "known_error": "In our tests on 28 metals, its plasma frequencies missed the measured ones by 13% in the median and were mostly too high, most of all in the magnets Fe and FeSn, at 1.7 and 2.6 times the measured."}, "notes": ["BoltzTraP2 interpolated the bands from 1470 irreducible k-points. The sums over the Fermi surface are at 300 K, without spin–orbit coupling. The plasma frequency is Drude's, unscreened. All electrons are taken to have one mean free path λ, which isn't calculated. Correlations that make electrons heavier are left out."], "structure": {"cell": {"a": 6.771, "c": 10.004}, "sites": [["Mg", "2a", 0, 0, 0], ["Ru", "8i", 0.1708, 0.1708, 0.4203], ["Sn", "4c", 0, 0.5, 0], ["Sn", "8i", 0.1727, 0.1727, 0.7127]], "relaxed_in": "r²SCAN", "starting_structure": "a calculated one from the Alexandria database"}, "values": {"plasma_frequency_eV": 1.25, "rms_fermi_velocity_1e5_m_per_s": 1.62, "resistivity_times_mean_free_path_1e-16_ohm_m2": 63.3, "lowest_plasma_frequency_eV": 1.04, "highest_plasma_frequency_eV": 1.59, "resistivity_times_mean_free_path_along_best_axis_1e-16_ohm_m2": 39.7, "resistivity_times_mean_free_path_along_worst_axis_1e-16_ohm_m2": 90.1}, "ground_state": {"method": "r²SCAN", "program": "dft", "energy_above_hull_meV_per_atom": 45, "magnetic_order": "none"}, "notes_on_the_results": {"notes": ["The plasma frequency is 1.04 eV in the ab plane and 1.59 along c, with a root mean square of 1.25. On their own k-mesh, these sums have 0.48 states per eV and atom at the Fermi level.", "The resistivity times λ is 90.1 × 10⁻¹⁶ Ω m² in the ab plane and 39.7 along c, with a harmonic mean of 63.3."]}, "run_times": {"this_property": ["r²SCAN single point with band energies (11 atoms, 200 k-points, bands at 40 k-points): 25 s on 4 vCPUs (AMD EPYC).", "r²SCAN single point with band energies, 8 runs (11 atoms, 200 k-points): from 15 s (bands at 102 k-points) to 74 s (bands at 1,470 k-points) on 16 vCPUs (AMD EPYC), summing to 5.3 min.", "BoltzTraP2, band interpolation and Boltzmann transport, 5 runs (11 atoms, 4 bands): from 3 s (40 irreducible k-points) to 17 s (1,470 irreducible k-points) on 4 vCPUs (Intel Xeon), summing to 31 s.", "Together these used 88 vCPU-minutes."]}}